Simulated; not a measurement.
{"formula": "MoCrRh6", "space_group": "P4/mmm", "property": "relaxed structure and formation energy", "method": {"name": "r²SCAN", "program": "our DFT code", "known_error": "On magnetic metals in our tests, it missed measured formation enthalpies by 0.08 eV per atom and volumes by 2% on average. Its competing phases and elements may have used any of our builds. Put on one zero, their energies agreed within 0.13 meV per atom in nine of ten, but about one magnetic run in fifty ended in another state."}, "notes": ["A learned potential took the relaxation's first steps, and DFT finished it. No distortion of lower symmetry was looked for, except any that an order of spins or orbitals brings, so the crystal may be unstable against one.", "The hull is built from a list of measured and predicted phases of these elements, in the same method. Most of those were relaxed by a learned potential and then loosely by DFT, which in a few left the potential's cell as it was.", "In our tests the cohesive energies of 22 transition metals missed by 0.4 eV per atom on average, and a compound carries its elements' errors in proportion.", "The states at the Fermi level are averaged over about 0.1 eV.", "A label such as Rh1 counts that element's sites, in the structure's order.", "The formation energy is relative to bcc Mo, antiferromagnetic bcc Cr and fcc Rh.", "Our list of phases has no other structure of this formula, so none was compared.", "r²SCAN puts the magnetic metals Cr, Fe and Co too low in energy beside many of their compounds, so one that has been made can seem unstable, most of all where that element is among its competing phases. In our tests, the formation energies of CoSb, Co₂P, Zr₂Co, HfCo₂, FeGe, FeSi and Cr₃Si lay about 0.1 to 0.2 eV per atom above measured ones, but those of Pt's alloys with Cr or Fe (CrPt₃, FePt, FePt₃ and Fe₃Pt) lay about as far below.", "r²SCAN can give a metal moments that are too large, or that the real one lacks, and can choose the wrong order."], "values": {"formation_energy_eV_per_atom": -0.194, "energy_above_hull_meV_per_atom": 14, "cohesive_energy_eV_per_atom": 5.41, "band_gap_eV": 0.0, "states_at_fermi_level_per_eV_per_atom": 0.84, "unenhanced_sommerfeld_coefficient_mJ_per_K2_per_mol_of_atoms": 1.97, "density_g_per_cm3": 11.49, "volume_Å3_per_atom": 13.83, "magnetic_order": "ferromagnetic", "kind_of_order_is_decided_in_this_method": true, "net_moment_μB_per_formula_unit": 2.28, "dimensions_of_bonding": 3, "is_polar": false, "nearest_neighbours_Å": {"Rh–Rh": 2.68, "Cr–Rh": 2.69, "Mo–Rh": 2.69}, "neighbours": {"Mo": "12 Rh at 2.69 Å [cuboctahedron]", "Cr": "12 Rh (4 at 2.69 and 8 at 2.70 Å) [cuboctahedron]", "Rh1": "2 Mo at 2.69 Å, 2 Cr at 2.69 Å and 8 Rh at 2.69 Å [cuboctahedron]", "Rh2": "8 Rh (2 at 2.68, 4 at 2.69 and 2 at 2.71 Å), 2 Mo at 2.69 Å and 2 Cr at 2.70 Å [cuboctahedron]"}, "shortest_distances_of_other_pairs_Å": {"Mo–Cr": 3.81, "Mo–Mo": 3.81, "Cr–Cr": 3.81}, "lowest_mixture_of_other_formulas": [{"formula": "CrRh3", "space_group": "Pm-3m", "share_of_atoms": 0.5, "formation_energy_eV_per_atom": -0.155, "structure_is_from": "the Materials Project"}, {"formula": "MoRh3", "space_group": "P6_3/mmc", "share_of_atoms": 0.5, "formation_energy_eV_per_atom": -0.262, "structure_is_from": "the Materials Project"}], "energy_above_that_mixture_meV_per_atom": 14}, "structure": {"cell": {"a": 5.388, "c": 3.811}, "sites": [["Mo", "1a", 0, 0, 0], ["Cr", "1c", 0.5, 0.5, 0], ["Rh", "2f", 0, 0.5, 0], ["Rh", "4k", 0.2488, 0.2488, 0.5]], "relaxed_in": "r²SCAN", "before_relaxation": {"source": "a calculated one from the Alexandria database", "space_group": "P4/mmm", "cell": {"a": 5.422, "c": 3.846}, "sites": [["Mo", "1a", 0, 0, 0], ["Cr", "1c", 0.5, 0.5, 0], ["Rh", "2f", 0, 0.5, 0], ["Rh", "4k", 0.2503, 0.2503, 0.5]]}}, "repeats": [{"of": "relaxation and ground state", "report": ["VASP relaxed MoCrRh₆ again in r²SCAN, from our DFT code's structure but with its own starting spins, with VASP's own PAW files and energies of the elements. Our DFT code's values are in brackets.", "It has space group P4/mmm, with a = 5.388 Å (5.388 Å), c = 3.812 Å (3.811 Å).", "Formation energy: −0.196 eV per atom (−0.194).", "Volume: 13.83 Å³ per atom (13.83).", "Gap: 0.00 eV (0.00).", "Net moment: 2.32 μB per formula unit (2.28).", "Largest site moment: 2.87 μB (2.87).", "Magnetism: ferromagnetic, with a net moment of 2.32 μB per formula unit (μ₀M = 0.245 T). The moments within atomic spheres, whose radii are about 0.4 of each atom's shortest bond and so grow with it, are Mo 0.17, Cr 2.87, Rh1 −0.16, Rh2 −0.14 μB.", "This is the lowest state found from eight collinear starts. On the structure relaxed from parallel spins, rougher runs with fewer k-points give the states these energies in meV per Cr, by the share of Cr–Cr pairs that are opposed: parallel, 0; all at 3.81 Å and none at 5.39 Å, +17.5; half at 3.81 Å and none at 5.39 Å, +18.5; none at 3.81 Å and all at 5.39 Å, +43. With the full k-points, and relaxed only where that promised a gain, the best other state lies 19.2 meV per Cr higher. The list leaves out further states, from +52 up."], "run_times": {"this_calculation": ["The learned potential PET-OMat, finite-difference Hessian to precondition DFT's relaxation, 2 runs (8 atoms): 9 s each on 4 vCPUs (AMD EPYC)."]}}], "run_times": {"relaxation_and_ground_state": ["The learned potential PET-OMat, first guess at the structure, which DFT may not use (8 atoms): 11 s on 4 vCPUs (AMD EPYC).", "Our DFT code, r²SCAN single point, 8 runs: from 9 s (8 atoms, 72 k-points, spin-polarised) to 30 s (8 atoms, 784 k-points, spin-polarised) on 4 vCPUs (AMD EPYC), summing to 2.6 min.", "Our DFT code, r²SCAN single point, 4 runs (spin-polarised): from 15 s (16 atoms, 192 k-points, light settings) to 20 s (32 atoms, 100 k-points, light settings) on 16 vCPUs (AMD EPYC), summing to 71 s.", "Our DFT code, r²SCAN relaxation (8 atoms, 350 k-points, spin-polarised, 5 steps): 12 s on 16 vCPUs (AMD EPYC).", "Our DFT code, r²SCAN single point with band energies (8 atoms, 784 k-points, bands at 198 k-points, spin-polarised): 14 s on 16 vCPUs (AMD EPYC).", "Together these used 37 vCPU-minutes."]}}